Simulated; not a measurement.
{"series": "Capture at the (+5/+4) level of defects on a site of O in monoclinic ZrO₂", "what_changes": "the atom that is put in", "about": "These values are gathered from the members' own records, and the series may have further members that aren't given here. A pair of members is compared in the methods that have both. The methods disagree on it if two put it in opposite orders, each by more than any stated margin, and it's otherwise too close to tell if one is within that margin. Signs are counted likewise. A percentage is null where the mean size is within the margin. Agreement between methods doesn't show that they're right.", "quantities": [{"quantity": "the level above the valence band, in eV", "methods_and_checks": ["DFT, in supercells of 120 to 224 sites, with the screened hybrid HSE06, r²SCAN with 1/ε∞ of exact exchange (DD-r²SCAN), the middle-range hybrid HISS and plain r²SCAN. Each has its own band edges and its own curves, along the line between the two charges' minima. A small v is a vacancy. HSE06's levels passed their lab check, missing 55 measured ones, mostly in Si, Ge and GaN, by 0.13 eV on average (10% of the gap), while HISS's and r²SCAN's failed it. HSE06's differences within a host missed by 0.14 eV, nearly their own mean size, its only three in oxides were about 0.4 eV too shallow, and no gate oxide or silicon nitride was checked."], "members": [{"member": "N_O", "note": "It lies on site 2 of O's 2 kinds (3 Zr at a mean 2.09 Å in the crystal). Its own record has further notes. In N_O(+5), N has left its site. In N_O(+4), N has left its site.", "HSE06": 0.88, "DD-r²SCAN": 1.03, "HISS": 1.19, "r²SCAN": 0.11}, {"member": "S_O", "note": "It lies on site 2 of O's 2 kinds (3 Zr at a mean 2.09 Å in the crystal). +5 is never the stable charge. +4 is never the stable charge. Its own record has further notes. In S_O(+5), S has left its site. In S_O(+4), S has left its site. It's outside the gap in r²SCAN.", "HSE06": 0.55, "DD-r²SCAN": 0.91, "HISS": 0.97, "r²SCAN": -0.06}, {"member": "Se_O", "note": "It lies on site 1 of O's 2 kinds (4 Zr at a mean 2.21 Å in the crystal). +5 is never the stable charge. Its own record has further notes. In Se_O(+5), Se has left its site. In Se_O(+4), Se has left its site. It's outside the gap in r²SCAN.", "HSE06": 0.29, "DD-r²SCAN": 0.58, "HISS": 0.63, "r²SCAN": -0.31}], "agreement": {"margin": 0.03, "all methods": {"on_each_member's_sign": {"agree": 1, "disagree": 2}, "on_each_pair's_order": {"agree": 3, "disagree": 0}}, "DD-r²SCAN against HSE06": {"on_each_member's_sign": {"agree": 3, "disagree": 0}, "on_each_pair's_order": {"agree": 3, "disagree": 0}, "mean_difference": 0.267, "mean_absolute_difference_as_percent_of_the_mean_size": 46.5, "mean_absolute_difference_in_changes_between_members_as_percent_of_their_mean_size": 35.6}, "HISS against HSE06": {"on_each_member's_sign": {"agree": 3, "disagree": 0}, "on_each_pair's_order": {"agree": 3, "disagree": 0}, "mean_difference": 0.357, "mean_absolute_difference_as_percent_of_the_mean_size": 62.2, "mean_absolute_difference_in_changes_between_members_as_percent_of_their_mean_size": 18.6}, "r²SCAN against HSE06": {"on_each_member's_sign": {"agree": 1, "disagree": 2}, "on_each_pair's_order": {"agree": 3, "disagree": 0}, "mean_difference": -0.66, "mean_absolute_difference_as_percent_of_the_mean_size": 115.1, "mean_absolute_difference_in_changes_between_members_as_percent_of_their_mean_size": 28.8}}}, {"quantity": "the mean of the two charges' relaxation energies, in eV", "methods_and_checks": ["DFT, in supercells of 120 to 224 sites, with the screened hybrid HSE06, r²SCAN with 1/ε∞ of exact exchange (DD-r²SCAN), the middle-range hybrid HISS and plain r²SCAN. Each has its own band edges and its own curves, along the line between the two charges' minima. A small v is a vacancy. These missed their lab check: 20 in HSE06, mostly in GaN, were too large by 0.17 eV on average (53% of their mean), as an offset and not a factor, though changes within a host were good to 28%."], "members": [{"member": "N_O", "note": "It lies on site 2 of O's 2 kinds (3 Zr at a mean 2.09 Å in the crystal). Its own record has further notes. In N_O(+5), N has left its site. In N_O(+4), N has left its site.", "HSE06": 1.39, "DD-r²SCAN": 1.43, "HISS": 1.54, "r²SCAN": 1.15}, {"member": "S_O", "note": "It lies on site 2 of O's 2 kinds (3 Zr at a mean 2.09 Å in the crystal). +5 is never the stable charge. +4 is never the stable charge. Its own record has further notes. In S_O(+5), S has left its site. In S_O(+4), S has left its site. r²SCAN's rests on an extended curve.", "HSE06": 1.14, "DD-r²SCAN": 1.19, "HISS": 1.28, "r²SCAN": 0.98}, {"member": "Se_O", "note": "It lies on site 1 of O's 2 kinds (4 Zr at a mean 2.21 Å in the crystal). +5 is never the stable charge. Its own record has further notes. In Se_O(+5), Se has left its site. In Se_O(+4), Se has left its site. r²SCAN's rests on an extended curve.", "HSE06": 0.87, "DD-r²SCAN": 0.9, "HISS": 0.99, "r²SCAN": 0.71}], "agreement": {"margin": 0.03, "all methods": {"on_each_member's_sign": {"agree": 3, "disagree": 0}, "on_each_pair's_order": {"agree": 3, "disagree": 0}}, "DD-r²SCAN against HSE06": {"on_each_member's_sign": {"agree": 3, "disagree": 0}, "on_each_pair's_order": {"agree": 3, "disagree": 0}, "mean_difference": 0.04, "mean_absolute_difference_as_percent_of_the_mean_size": 3.5, "mean_absolute_difference_in_changes_between_members_as_percent_of_their_mean_size": 3.8}, "HISS against HSE06": {"on_each_member's_sign": {"agree": 3, "disagree": 0}, "on_each_pair's_order": {"agree": 3, "disagree": 0}, "mean_difference": 0.137, "mean_absolute_difference_as_percent_of_the_mean_size": 12.1, "mean_absolute_difference_in_changes_between_members_as_percent_of_their_mean_size": 5.8}, "r²SCAN against HSE06": {"on_each_member's_sign": {"agree": 3, "disagree": 0}, "on_each_pair's_order": {"agree": 3, "disagree": 0}, "mean_difference": -0.187, "mean_absolute_difference_as_percent_of_the_mean_size": 16.5, "mean_absolute_difference_in_changes_between_members_as_percent_of_their_mean_size": 15.4}}}, {"quantity": "the classical barrier to capturing a hole, in eV, where the level is in the gap and the curves give one under 2.5", "methods_and_checks": ["DFT, in supercells of 120 to 224 sites, with the screened hybrid HSE06, r²SCAN with 1/ε∞ of exact exchange (DD-r²SCAN), the middle-range hybrid HISS and plain r²SCAN. Each has its own band edges and its own curves, along the line between the two charges' minima. A small v is a vacancy. These missed their lab check: half of 16 in HSE06 were 0.12 to 2.3 eV where the measured activation energy is under 0.09, so a high one doesn't show that the real capture is slow."], "members": [{"member": "N_O", "note": "It lies on site 2 of O's 2 kinds (3 Zr at a mean 2.09 Å in the crystal). Its own record has further notes. In N_O(+5), N has left its site. In N_O(+4), N has left its site.", "HSE06": 0.05, "DD-r²SCAN": 0.03, "HISS": 0.02}, {"member": "S_O", "note": "It lies on site 2 of O's 2 kinds (3 Zr at a mean 2.09 Å in the crystal). +5 is never the stable charge. +4 is never the stable charge. Its own record has further notes. In S_O(+5), S has left its site. In S_O(+4), S has left its site.", "HSE06": 0.07, "DD-r²SCAN": 0.01, "HISS": 0.02}, {"member": "Se_O", "note": "It lies on site 1 of O's 2 kinds (4 Zr at a mean 2.21 Å in the crystal). +5 is never the stable charge. Its own record has further notes. In Se_O(+5), Se has left its site. In Se_O(+4), Se has left its site.", "DD-r²SCAN": 0.02, "HISS": 0.03}]}]}